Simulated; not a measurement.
{"formula": "Ba2HfO4", "space_group": "Pbam", "property": "dielectric response", "method": {"name": "r²SCAN perturbation theory, at 0 K", "program": "dft"}, "notes": ["The indices and the reflectance, at normal incidence, hold well below the gap and above the vibrations, and the polarisability is by Clausius and Mossotti's relation. A single permittivity is a mean over directions, and the single index and the reflectance follow from the mean electronic permittivity. The principal indices are listed lowest first, and the birefringence is their spread.", "Tensors have x along a and y in the plane of a and b, and a Born tensor is that of the atom at its site's listed position, with a row for each direction of the field. An element's sites are numbered in the structure's order.", "The listed frequencies are harmonic, at Γ and transverse, with each degenerate set given once, and a negative one is imaginary. Stability away from Γ wasn't calculated.", "The values leave out spin–orbit coupling.", "The remaining notes are on the crystal's structure and ground state.", "The gap in r²SCAN is typically 20 to 30% too narrow, by our tests."], "caution": "The crystal's structure or ground state is in some doubt; see the notes after the results.", "values": {"static_permittivity": null, "electronic_permittivity": 4.05, "ionic_permittivity": null, "refractive_index": 2.01, "principal_refractive_indices": [1.985, 1.995, 2.056], "birefringence": 0.071, "reflectance_below_the_gap": 0.113, "electronic_polarisability_Å3_per_formula_unit": 14.2, "static_permittivity_tensor": null, "electronic_permittivity_tensor": [[3.98, 0, 0], [0, 3.94, 0], [0, 0, 4.23]], "born_charges_e": [{"site": "Ba", "mean": 2.74, "tensor": [[3.2, 0.37, 0], [0.5, 2.57, 0], [0, 0, 2.45]]}, {"site": "Hf", "mean": 4.92, "tensor": [[3.64, -0.49, 0], [-0.7, 5.03, 0], [0, 0, 6.09]]}, {"site": "O1", "mean": -2.56, "tensor": [[-2.54, -0.38, 0], [-0.31, -2.02, 0], [0, 0, -3.13]]}, {"site": "O2", "mean": -2.63, "tensor": [[-2.48, 0.22, 0], [0.45, -3.07, 0], [0, 0, -2.36]]}], "infrared_active_frequencies_cm-1": [-32, 79, 84, 119, 136, 143, 159, 174, 287, 316, 316, 324, 328, 383, 405, 439, 539], "permittivity_that_each_adds": null, "other_optical_frequencies_cm-1": [-26, 72, 73, 83, 85, 116, 120, 147, 165, 213, 242, 325, 326, 334, 337, 343, 347, 430, 463, 504, 612, 625], "highest_polar_longitudinal_frequency_cm-1": 580}, "structure": {"cell": {"a": 6.434, "b": 10.695, "c": 3.423}, "sites": [["Ba", "4g", 0.0623, 0.3229, 0], ["Hf", "2b", 0, 0, 0.5], ["O", "4g", 0.1966, 0.0477, 0], ["O", "4h", 0.1274, 0.8236, 0.5]], "relaxed_in": "r²SCAN", "starting_structure": "a guess, made by putting other elements into a known structure and scaling its cell"}, "ground_state": {"method": "r²SCAN", "program": "dft", "energy_above_hull_meV_per_atom": 143, "magnetic_order": "none"}, "notes_on_the_results": {"notes": ["The static permittivity is too unsure to count as a result. A vibration at Γ is imaginary, at 32i cm⁻¹, so in r²SCAN the crystal would distort, unless zero-point motion or heat holds it. The ions' response holds only at a minimum. Moving the atoms along the vibration at 32i cm⁻¹ would lower the space group to Pba2. From the electrons and the real vibrations alone, the static permittivity would be 15.9 along a, 16.1 along b and 27.3 along c, with a mean of 19.8. That leaves out a polar vibration that came out imaginary or at zero, so a real crystal's value may be far higher for a field along that vibration's dipole.", "The lowest optical vibration's kinetic energy is 62% Hf, 19% Ba and 18% O, and the highest one's 99% O.", "By site, the lowest vibration's kinetic energy is 62% Hf, 19% Ba and 15% O1.", "The structure's symmetry forbids piezoelectricity.", "The remaining notes are on the crystal's structure and ground state.", "The crystal lies 143 meV per atom above another structure of this formula, one from the Materials Project in space group I4/mmm."], "on_the_method": {"known_error": "In our tests against measurements, in r²SCAN, electronic permittivities under 5, in transition metals' compounds, were typically 10% off (4 crystals)."}}, "run_times": {"this_property": ["r²SCAN DFPT Γ-point phonons, permittivity and Born charges with their ground state (14 atoms, 48 k-points, further k-points of its own for the field's response): 68 s on 16 vCPUs (Intel Xeon)."]}}